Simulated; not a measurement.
{"formula": "Co6OF11", "space_group": "Amm2", "property": "spontaneous polarisation and its reversal", "method": {"name": "r²SCAN+U (U = 2.3 eV on Co), with a search for a non-polar structure from which the Berry phase could be followed, at 0 K", "program": "The DFT code, with our own scripts for that search", "known_error": "The error of these figures isn't known, since our tests against measurement counted no such run."}, "notes": ["References were sought only in the crystal's primitive cell. An antipolar order that needs a larger cell wasn't tried, and could lie far lower, even below the crystal.", "The search can miss a real ferroelectric, as in our tests it did NaNO₂, which reverses by turning its groups.", "The remaining notes are on the crystal's structure and ground state.", "In our tests on five chlorides and bromides, the gap in r²SCAN with a U was up to 1.5 eV too narrow. We have tested no fluoride, whose gap may be several eV too narrow.", "r²SCAN+U can choose the wrong magnetic order, or give one to a crystal that really has none."], "caution": "Some of these results are doubtful; see the notes after them.", "values": {"spontaneous_polarisation_μC_per_cm2": null, "switching_barrier_upper_bound_meV_per_atom": null, "polar_well_depth_upper_bound_meV_per_atom": null, "ideal_switching_field_upper_bound_MV_per_cm": null}, "structure": {"cell": {"a": 9.497, "b": 6.663, "c": 6.523}, "sites": [["Co", "2a", 0, 0, 0], ["Co", "2b", 0.5, 0, 0.4626], ["Co", "4c", 0.1595, 0, 0.4617], ["Co", "4c", 0.3322, 0, 0.9621], ["O", "2a", 0, 0, 0.2672], ["F", "2a", 0, 0, 0.6871], ["F", "4c", 0.3296, 0, 0.6565], ["F", "4c", 0.3316, 0, 0.2675], ["F", "4e", 0.5, 0.196, 0.9612], ["F", "8f", 0.1632, 0.1947, 0.967]], "relaxed_in": "r²SCAN+U (U = 2.3 eV on Co)", "starting_structure": "a calculated one from the Materials Project"}, "ground_state": {"method": "r²SCAN+U", "program": "dft", "energy_above_hull_meV_per_atom": 23, "magnetic_order": "ferrimagnetic", "kind_of_order_is_decided_in_this_method": false}, "notes_on_the_results": {"notes": ["This run failed a check, so its figures are only in these notes, as calculated, and aren't given as values. The non-polar structure that was found is so distant that, without a firm path to it, it says little of the polar well.", "No polarisation or barrier is given. The reference is a non-polar structure halfway to the reversed crystal, but its moments aren't the crystal's. Each atom is taken straight to a nearby place of its kind in the reversed copy, so routes on which a group turns far, and most on which layers slide, aren't tried.", "Relaxed with its symmetry held, the reference has space group Pmmm, and came out 100 meV per atom above the crystal.", "With its own axes and origin, it has a = 3.69 Å, b = 5.086 Å and c = 10.264 Å, with Co at 1a (0, 0, 0), Co at 1h (0.5, 0.5, 0.5), Co at 2q (0, 0, 0.3254), Co at 2t (0.5, 0.5, 0.1674), O at 1c (0, 0, 0.5), F at 1g (0, 0.5, 0.5), F at 2o (0.5, 0.2498, 0), F at 4u (0, 0.2496, 0.1645) and F at 4v (0.5, 0.25, 0.3311).", "The search found only far references, which take a large shear, or a shift of over 1.2 Å for some atom or 0.56 Å as a root mean square. A real crystal may well not switch by so long a route.", "With a U this crystal's electrons have several states, which weren't searched again in the reference. That could therefore lie lower, so its energy, the well's depth and the field aren't given as values. Where a reference slides back into the crystal, it is relaxed again from a symmetric filling of the orbitals, which can leave it tens of meV per atom too high."]}, "run_times": {"this_property": ["r²SCAN+U relaxation, 2 runs (18 atoms, spin-polarised): 16 s (96 k-points, 2 steps) and 58 s (50 k-points, 14 steps) on 16 vCPUs (AMD EPYC).", "r²SCAN+U single point (18 atoms, 210 k-points, spin-polarised): 14 s on 16 vCPUs (AMD EPYC).", "r²SCAN+U single point with band energies, 3 runs (18 atoms, 210 k-points, spin-polarised): from 15 s (bands at 10 k-points) to 27 s (bands at 136 k-points) on 16 vCPUs (AMD EPYC), summing to 60 s.", "Together these used 39 vCPU-minutes."]}}